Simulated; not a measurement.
{"formula": "C32H24N2O8Rh2", "space_group": "C2/m", "property": "relaxed structure and formation energy", "method": {"name": "r²SCAN+rVV10", "program": "dft", "known_error": "On molecular and organic crystals with hydrogen in our tests, none with a Hubbard U, it put 14 formation energies 0.1 eV per atom below their measured enthalpies, and made volumes 5% too small, on average. Its competing phases and elements may have used any of our builds. Put on one zero, their energies agreed within 0.13 meV per atom in nine of ten, but about one magnetic run in fifty ended in another state."}, "notes": ["The hull is built from a list of measured and predicted phases of these elements, in the same method. Most of those were relaxed by a learned potential and then loosely by DFT, which in a few left the potential's cell as it was.", "In our tests the cohesive energies of 22 transition metals missed by 0.4 eV per atom on average, and a compound carries its elements' errors in proportion.", "The formation energy leaves out zero-point energy, which matters with so much hydrogen.", "An organic compound can lie far above the hull and still keep, since its bonds change only over high barriers.", "The groups are judged by their atoms' distances, and leave out bonds to metals.", "A label such as H1 counts that element's sites, in the structure's order.", "The formation energy is relative to N₂ molecules, H₂ molecules, fcc Rh, graphite and O₂ molecules.", "Our list of phases has no other structure of this formula, so none was compared.", "In our tests on compounds of Rh, Ir, Pd, Pt or Au with oxygen or a halogen, the gap in r²SCAN+rVV10 was typically 30 to 50% narrower than HSE06's, which may itself be too wide."], "values": {"formation_energy_eV_per_atom": -0.221, "energy_above_hull_meV_per_atom": 210, "cohesive_energy_eV_per_atom": 5.32, "band_gap_eV": 1.66, "gap_is_direct": true, "least_direct_gap_eV": 1.66, "density_g_per_cm3": 1.63, "volume_Å3_per_atom": 11.51, "magnetic_order": "none", "covalent_groups_of_non_metals_per_formula_unit": {"C4H4N2": 1, "C7H5O2": 4}, "dimensions_of_bonding": 1, "is_polar": false, "nearest_neighbours_Å": {"H–C": 1.08, "C–O": 1.27, "N–C": 1.34, "C–C": 1.38, "Rh–O": 2.03}, "neighbours": {"N": "2 C at 1.34 Å (118° apart) and 1 Rh at 2.17 Å", "H1, H2, H3, H4, H5, H6 and H7": "1 C at 1.08 to 1.09 Å", "Rh": "4 O (2 at 2.03 and 2 at 2.04 Å), 1 N at 2.17 Å and 1 Rh at 2.40 Å", "C1, C4, C8, C9, C10 and C11": "1 H at 1.08 to 1.09 Å and 2 C at 1.39 to 1.40 Å (C–C–C 120°)", "C2 and C5": "3 C at 1.40 to 1.49 Å", "C3 and C6": "2 O at 1.27 Å (125 to 126° apart) and 1 C at 1.48 to 1.49 Å", "C7": "1 H at 1.08 Å, 1 N at 1.34 Å and 1 C at 1.38 Å (N–C–C 121°)", "O1 and O2": "1 C at 1.27 Å and 1 Rh at 2.03 to 2.04 Å (C–O–Rh 119°)"}, "lowest_mixture_of_other_formulas": [{"formula": "C", "share_of_atoms": 0.463}, {"formula": "H2O", "space_group": "R-3", "share_of_atoms": 0.265, "formation_energy_eV_per_atom": -1.067, "structure_is_from": "the Materials Project"}, {"formula": "NH3·H2O", "space_group": "Pbca", "share_of_atoms": 0.206, "formation_energy_eV_per_atom": -0.675}, {"formula": "CH4", "space_group": "I-43m", "share_of_atoms": 0.037, "formation_energy_eV_per_atom": -0.258, "structure_is_from": "the Materials Project"}, {"formula": "Rh", "share_of_atoms": 0.029}], "energy_above_that_mixture_meV_per_atom": 210}, "structure": {"cell": {"a": 16.871, "b": 9.508, "c": 11.968, "beta": 125.39}, "sites": [["N", "4g", 0, 0.1456, 0], ["H", "4i", 0.0581, 0, 0.2996], ["H", "4i", 0.3211, 0, 0.2232], ["H", "8j", 0.0321, 0.2257, 0.7679], ["H", "8j", 0.1197, 0.275, 0.4251], ["H", "8j", 0.1488, 0.133, 0.1434], ["H", "8j", 0.1607, 0.2741, 0.6597], ["H", "8j", 0.2104, 0.2248, 0.8835], ["Rh", "4g", 0, 0.374, 0], ["C", "4i", 0.0203, 0, 0.754], ["C", "4i", 0.2207, 0, 0.8867], ["C", "4i", 0.3254, 0, 0.9423], ["C", "4i", 0.3378, 0, 0.3256], ["C", "4i", 0.3849, 0, 0.5905], ["C", "4i", 0.4194, 0, 0.7362], ["C", "8j", 0.0825, 0.0727, 0.0795], ["C", "8j", 0.0705, 0.127, 0.7898], ["C", "8j", 0.1286, 0.373, 0.4771], ["C", "8j", 0.1518, 0.3732, 0.6089], ["C", "8j", 0.1704, 0.1269, 0.8561], ["O", "8j", 0.0654, 0.3813, 0.2059], ["O", "8j", 0.134, 0.3811, 0.0379]], "relaxed_in": "r²SCAN+rVV10", "before_relaxation": {"source": "a measured one from the Crystallography Open Database", "space_group": "C2/m", "cell": {"a": 17.81, "b": 9.591, "c": 12.346, "beta": 127.54}, "sites": [["N", "4g", 0, 0.1459, 0], ["H", "4i", 0.0242, 0, 0.2694], ["H", "4i", 0.331, 0, 0.2555], ["H", "8j", 0.0551, 0.2071, 0.7848], ["H", "8j", 0.1152, 0.2937, 0.4258], ["H", "8j", 0.1359, 0.119, 0.1456], ["H", "8j", 0.1623, 0.2935, 0.6495], ["H", "8j", 0.214, 0.2085, 0.8764], ["Rh", "4g", 0, 0.3753, 0], ["C", "4i", 0.0402, 0, 0.7715], ["C", "4i", 0.2286, 0, 0.8782], ["C", "4i", 0.3289, 0, 0.9286], ["C", "4i", 0.3424, 0, 0.3397], ["C", "4i", 0.3947, 0, 0.5985], ["C", "4i", 0.429, 0, 0.7419], ["C", "8j", 0.0791, 0.072, 0.0847], ["C", "8j", 0.0869, 0.1235, 0.801], ["C", "8j", 0.1221, 0.3776, 0.4687], ["C", "8j", 0.1498, 0.3767, 0.6025], ["C", "8j", 0.1819, 0.1243, 0.8554], ["O", "8j", 0.0563, 0.383, 0.2008], ["O", "8j", 0.1329, 0.3828, 0.0538]]}}, "measured": ["Measured at 298 K: a = 17.810 Å, b = 9.591 Å, c = 12.346 Å and β = 127.54° (Journal of the American Chemical Society, 2010; COD 4102100). The relaxed volume is 6.4% smaller. In the measured cell, the relaxed fractional coordinates put every atom but H within 0.29 Å of its measured place, and every H within 0.48 Å. A measured place of H is often rough, above all where it was found with X-rays, which hardly see H and put it too near the atom that it is bonded to."], "notes_on_the_results": {"notes": ["DFT reaches this structure both by itself and after a learned potential has taken the relaxation's first steps. No distortion of lower symmetry was looked for, except any that an order of spins or orbitals brings, so the crystal may be unstable against one.", "Its volume ends 6% smaller than in the measured structure from which it began. The calculation leaves out thermal and zero-point expansion.", "The strongest bonds, judged by their lengths, form chains, and the shortest contact between those is H–H at 2.29 Å. Between atoms other than H it is N–C at 3.35 Å.", "No moments survive from a start with parallel spins.", "The band gap is direct, at the zone-boundary point k = (1, 0, 0). The valence bands are as high at the zone-boundary point k = (0, 0, 0.5), to within 0.01 eV. Here k is in the reciprocal axes of the conventional cell."]}, "run_times": {"relaxation_and_ground_state": ["The learned potential PET-MAD, first guess at the structure, which DFT may not use (68 atoms): 72 s on 4 vCPUs (AMD EPYC).", "r²SCAN+rVV10 single point, 2 runs (68 atoms, 16 k-points, spin-polarised): 18 to 28 s each on 16 vCPUs (AMD EPYC).", "r²SCAN+rVV10 relaxation, 5 runs (68 atoms): from 8 s (8 k-points, 2 steps) to 51 s (16 k-points, 14 steps) on 16 vCPUs (AMD EPYC), summing to 2.1 min.", "r²SCAN+rVV10 single point with band energies, 2 runs (68 atoms, 16 k-points): 15 s (bands at 20 k-points) and 26 s (bands at 52 k-points) on 16 vCPUs (AMD EPYC).", "Together these used 62 vCPU-minutes."]}}